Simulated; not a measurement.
{"formula": "LaNiBN", "space_group": "P4/nmm", "property": "optical response and colour of a metal", "method": {"name": "r²SCAN", "program": "dft", "known_error": "In our tests on 21 metals, its reflectance near 633 nm missed the measured one by 4 percentage points in the median, but by 19 to 28 in copper, TiN and AuAl₂, and in an earlier test by 38 in VN."}, "notes": ["The spectrum is that of independent particles, without local fields or spin–orbit coupling. The free electrons' damping isn't calculated, but taken as 0.1 eV. The transitions between bands are smeared by 0.1 eV, and their lifetimes, which would smooth peaks and dips, are left out.", "A reflectance is a flat surface's at normal incidence, and the colour is that of its mirror reflection in daylight. They and ε are means over polarisations. The film is free-standing and has that mean ε, and the sunlight is AM1.5G. The sphere is far smaller than the wavelength, and a value for a range is a mean over photon energy. The dip is the lowest clear local minimum from 390 to 750 nm, and its place is only rough.", "r²SCAN misplaces the f levels of La, so the transitions from or to them are unreliable.", "The lowest plasmon is taken as the first energy at which ε₁ rises through zero with an ε₂ under 2, or under 5 if that zero is sharp. The strongest peak of energy loss can lie far higher. Over 8 eV ε₁ often grazes zero, so the plasmon can be many eV wide, and another zero could have counted. Its energy hasn't been tested against measurement."], "structure": {"origin_choice": 2, "cell": {"a": 3.736, "c": 7.438}, "sites": [["La", "2c", 0.25, 0.25, 0.3232], ["Ni", "2a", 0.75, 0.25, 0], ["B", "2c", 0.25, 0.25, 0.8589], ["N", "2c", 0.25, 0.25, 0.6645]], "relaxed_in": "r²SCAN", "starting_structure": "a calculated one from the Materials Project"}, "values": {"unscreened_plasma_energy_of_free_electrons_eV": 4.64, "least_unscreened_plasma_energy_over_polarisations_eV": 3.8, "polarisation_of_plasmon_and_onset": "across c", "lowest_plasmon_eV": 12.85, "interband_onset_eV": null, "reflectance_percent": {"450 nm": 39, "550 nm": 36, "633 nm": 32, "650 nm": 29}, "permittivity_at_633_nm": {"ε1": 5.1, "ε2": 7.5}, "dip_in_reflectance": {"wavelength_nm": 690, "reflectance_percent": 24}, "interband_ε2": {"0.5 eV": 29, "0.75 eV": 36, "1 eV": 15, "1.25 eV": 6.4, "1.5 eV": 3.8, "2 eV": 7.8, "3 eV": 8.9, "5 eV": 4.8}, "colour_CIELAB": {"L*": 66, "a*": -1, "b*": -4, "C*": 4}, "sunlight_absorbed_by_an_opaque_piece_percent": 49, "daylight_through_a_10_nm_film_percent": 42, "width_of_hyperbolic_range_eV": 0.0, "absorption_of_a_small_sphere_in_water_um2_per_um3": {"400 to 700 nm": 18, "700 to 1350 nm": 15}, "mean_interband_ε2_from_800_to_2500_nm": 18}, "ground_state": {"method": "r²SCAN", "program": "dft", "energy_above_hull_meV_per_atom": 4, "magnetic_order": "none"}, "notes_on_the_results": {"notes": ["The free electrons' plasma energy is 4.64 eV (5.0 across c and 3.8 along c). The plasmon is given for light polarised across c, where the crystal conducts best. That polarisation's ε₁ first rises through zero at 1.58 eV, but with an ε₂ of 3.9 that is too damped to count as a plasmon. With such a loss a zero counts only if its width is under a fifth of its energy, and this one's is 0.36 eV. The lowest zero that is sharp, or has little loss, is the plasmon at 12.85 eV. By axis, the lowest plasmons are: none under 8 eV (a zero at 1.58 eV is too damped) across c and 1.76 eV (a zero at 0.44 eV is too damped) along c.", "Up to 8 eV, the mean ε₂ of the transitions between bands has local peaks of 35 at 0.7 eV, 11 at 2.7 eV and 6.4 at 7.4 eV. For light polarised across c, the ε₂ of the transitions between bands is already over 1 at 0.3 eV, the lowest energy that is looked at, so no onset is given. A clear window, in which it stays under 1 just above the plasmon, is looked for only where the plasmon lies under 5 eV.", "At 633 nm, depending on the polarisation, it reflects 33% across c and 29% along c, a contrast of 4 points.", "Between 0.5 and 5 eV, a small sphere of it in water absorbs with its most prominent peak at 1.45 eV, where its cross-section for each volume is 27 μm² per μm³ and ε is −2.8 + 4.1i for the polarisation that absorbs most. By 5 eV that cross-section has risen further, to 43. The sphere's plasmon needs ε₁ near −3.5 and a small ε₂.", "From 2.84 eV to 4.46 eV, ε₁ is negative for one polarisation and positive for another, and that is the widest of several such stretches. But to count as hyperbolic it has to be larger in size than ε₂ in both, and no such range is 0.05 eV wide. Within that stretch it comes nearest at 3.56 eV, where ε is 2.0 + 6.0i across c and −2.8 + 8.8i along c."]}, "run_times": {"this_property": ["r²SCAN single point with independent-particle optics (8 atoms, 512 k-points, 68 empty bands): 5.2 min on 4 vCPUs (AMD EPYC)."]}}